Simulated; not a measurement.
{"formula": "AgGeS2", "space_group": "Pmn2_1", "property": "band gap", "method": {"name": "HSE06, without phonons or spin–orbit coupling", "program": "dft", "known_error": "In our tests HSE06 closed several narrow gaps, of up to 0.3 eV, and an optical one of 0.75 eV. A zero can also be false where the real crystal has a lower symmetry."}, "notes": ["The calculation keeps the crystal's symmetry, so it could miss a gap that needs orbitals or charges to order, or atoms to pair."], "structure": {"cell": {"a": 4.599, "b": 7.827, "c": 4.834}, "sites": [["Ag", "2a", 0, 0.1326, 0], ["Ge", "2a", 0, 0.6204, 0.0307], ["S", "2a", 0, 0.392, 0.3576], ["S", "2a", 0, 0.8546, 0.2871]], "relaxed_in": "r²SCAN", "starting_structure": "a calculated one from the Alexandria database"}, "values": {"band_gap_eV": 0.0}, "ground_state": {"method": "r²SCAN", "program": "dft", "energy_above_hull_meV_per_atom": 104, "band_gap_eV": 0.0, "magnetic_order": "none"}, "run_times": {"this_property": ["HSE06 single point with band energies (8 atoms, 108 k-points, bands at 14 k-points): 31 s on 16 vCPUs (AMD EPYC).", "HSE06 single point (8 atoms, 108 k-points): 17 s on 16 vCPUs (AMD EPYC).", "Together these used 13 vCPU-minutes."]}}